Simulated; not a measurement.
{"layers_of": "NH2", "formula": "H2N", "series": "Only the coverage changes.", "face": "ScSi(010)", "about": "Part of a network of reactions for the thermal atomic layer deposition of ScSi on itself. The slab was cut from the crystal at rev-vdW-DF2's lattice (a = 3.975, b = 9.870, c = 3.658 Å), and is 7.6 Å thick, with its lowest 50% of atoms held and Sc and Si outermost. In rev-vdW-DF2 it had the lowest surface energy of 26 endings of 9 low-index faces that aren't polar, each in its smallest cell, at chemical potentials midway between those of the film's equilibria with its two neighbouring solids. In rev-vdW-DF2's tests of this slab with Cl, CO and an adatom, a finer k-mesh than the energies' moved an energy of adsorption by up to 0.01 eV (0.6%), a wider cell (where the site was the same) by 0.007 eV (0.3%), and more held layers by 0.02 eV (1.1%), where the percentages are of those energies' mean size. Its low work function can bring the program's warning of density in the vacuum, but 7.5 Å more vacuum moved the energies of HN(CH₃)₂, CH₃ and Br by at most 0.001 eV (0.1% of their binding).", "method": "Plane-wave PAW DFT in our DFT code. rev-vdW-DF2 made the structures and vibrations, from starts that learned potentials proposed, and r²SCAN+rVV10, optB88-vdW and RPBE are single points on those structures. optB88-vdW is close kin to rev-vdW-DF2, so their agreement shows little. RPBE has no dispersion, so it binds large fragments too weakly, to the slab and to each other. A star marks what is adsorbed. Energies are electronic, with no zero-point energy unless they say so. PET-MAD ran with D3 dispersion. The slab is Sc32Si32, with its lowest 32 atoms held, in a cell of 1.16 nm² by 25 Å, with a dipole correction. Its k-mesh is 2×2 shifted for structures and 3×3 for energies, which are extrapolated from a Gaussian smearing of 0.2 eV. Each energy had a search for lower electronic states. rev-vdW-DF2's also tested for a magnet, and the other methods have spin only where it found one. Each layer is the lowest that was found with every copy whole and touching the slab, and with no atom of the slab over about 1.8 Å from its site. It has to repeat with the cell, so an order that doesn't fit is missed. Copies may not come within bonding distance, of about 1.25 single bonds, except by metal, Si or B atoms, or as bare P. Nothing here tests a layer against breaking up, or against a compound of the film.", "known_errors": ["Against 9 binding energies of H, O and small molecules on Ru, Rh and Ir, derived from measurements, the mean absolute error was 0.33 eV (29% of the mean size) in rev-vdW-DF2, 0.49 (43%) in r²SCAN+rVV10, 0.33 (29%) in optB88-vdW and 0.29 (25%) in RPBE. In rev-vdW-DF2, all of them were too strong. RPBE's error is mostly that of NH₃ and two alkanes, which it binds too weakly or not at all. In rev-vdW-DF2, 7 differences between them of over 0.2 eV (0.61 on average) were 25% off, and 100% had the right sign. So rev-vdW-DF2 missed our pass mark (0.2 eV and 25%, with differences under 50% off and 85% right in sign). Trends between faces are barely tested. No measured case had a halogen, a precursor or a large ligand, or was on Mo or a compound.", "Against the 7 densest layers seen in vacuum on Ru and Rh, the mean absolute error was 0.10 of a layer (17% of the mean size) in rev-vdW-DF2, 0.14 (23%) in r²SCAN+rVV10, 0.10 (17%) in optB88-vdW and 0.08 (14%) in RPBE. Ours end where one more molecule binds by under 30 kT, partly at assumed temperatures, and Cl's and Br's were 56% and 31% too dense in rev-vdW-DF2, though slow sticking may limit the measured ones. Against 2 measured falls of binding with coverage on Ru, the mean absolute error was 0.18 eV (41% of the mean size) in rev-vdW-DF2, 0.15 (34%) in r²SCAN+rVV10, 0.18 (40%) in optB88-vdW and 0.07 (16%) in RPBE. So rev-vdW-DF2 met our pass mark (20% in the layers, and 0.2 eV and 50% in the falls). No measured case was of a large ligand, or on Mo or a compound.", "For 42 random fragments and faces, a search twice as long from another seed differed by 0.010 eV a copy on average over 216 counts (4% of their mean change with coverage), and 0.24 at worst, where no atom of the slab had moved by over 0.8 Å. Where one had, it was 0.037 eV a copy on average over 69 counts (11% of their mean change with coverage), and 0.23 at worst.", "In 54 random cases with no spin in the narrower cells, VASP's r²SCAN+rVV10 gave the changes in a copy's mean energy with coverage within 0.011 eV of this program's on average (2.4% of their mean size), and 0.05 eV at worst."], "search": "At each count the learned potential PET-MAD began 80 to 96 relaxations, of ordered and random arrangements and of changes to the lowest. Another learned potential also ranked the lowest, with short anneals. DFT relaxed up to 4 of each count, and a lower one may exist.", "reaction": "NH3(g) → NH2* + 0.5 H2(g)", "how_to_read": "A further copy's energy is the mean for those added since the row before. Structures have z from the clean slab's highest atom. Distances between copies leave out H. Only the last listed copy vibrates, with everything else still, and it needn't be a typical one.", "clean_face_in_rev-vdW-DF2": {"sides_Å": [[10.8, 0.0], [-0.9, 10.77]], "repeats_of_its_smallest_cell": 8, "work_function_eV": 2.93, "highest_atoms_Å": "Si 6.81 7.40 -2.08; Si 1.41 7.40 -2.08; Si 4.34 4.71 -2.08; Si 7.26 2.02 -2.08; Si 9.74 4.71 -2.08; Si 1.86 2.02 -2.08; Si 3.89 10.10 -2.08; Si 9.29 10.10 -2.08; Si 5.58 6.06 -0.42; Si 0.17 6.06 -0.42; Si 3.10 3.37 -0.42; Si 6.02 0.67 -0.42; Si 8.50 3.37 -0.42; Si 0.62 0.67 -0.42; Si 2.65 8.75 -0.42; Si 8.05 8.75 -0.42; Sc 8.28 6.06 0.00; Sc 2.87 6.06 0.00; Sc 5.80 3.37 0.00; Sc 8.72 0.67 0.00; Sc 0.40 3.37 0.00; Sc 3.32 0.67 0.00; Sc 5.35 8.75 0.00; Sc -0.05 8.75 0.00"}, "layers": [{"copies": 1, "per_nm²": 0.9, "each_further_copy_eV": {"rev-vdW-DF2": -1.39, "r²SCAN+rVV10": -1.45, "optB88-vdW": -1.48, "RPBE": -1.01, "range": "0.47 eV, 35% of their mean size (0.09 eV without RPBE)", "signs": "agree"}, "in_rev-vdW-DF2": {"copies_by_their_bonds": {"N to 2 Sc": 1}, "bonds_to_the_slab_Å": {"N–Sc": "2.26"}, "mean_bader_charge_e": -0.71, "work_function_eV": 2.91, "largest_move_of_a_slab_atom_Å": 0.27, "the_last_copy's_wavenumbers_cm-1": "167 245 364 509 612 664 1464 3310 3399", "structure_Å": "N 4.11 7.40 1.75; H 3.50 7.96 2.36; H 4.72 6.84 2.36"}}, {"copies": 4, "per_nm²": 3.4, "each_further_copy_eV": {"rev-vdW-DF2": -1.4, "r²SCAN+rVV10": -1.45, "optB88-vdW": -1.5, "RPBE": -1.0, "range": "0.50 eV, 37% of their mean size (0.10 eV without RPBE)", "signs": "agree"}, "mean_of_all_copies_eV": {"rev-vdW-DF2": -1.39, "r²SCAN+rVV10": -1.45, "optB88-vdW": -1.49, "RPBE": -1.0}, "in_rev-vdW-DF2": {"copies_by_their_bonds": {"N to 2 Sc": 4}, "bonds_to_the_slab_Å": {"N–Sc": "2.27"}, "to_the_nearest_other_copy_Å": "3.97 to 3.98", "mean_bader_charge_e": -0.7, "work_function_eV": 2.85, "largest_move_of_a_slab_atom_Å": 0.27, "the_last_copy's_wavenumbers_cm-1": "177 246 356 484 593 628 1470 3311 3393", "structure_Å": "N 9.96 2.02 1.76; H 9.36 2.58 2.37; H 10.56 1.46 2.37; N 7.04 4.71 1.76; H 6.43 5.27 2.37; H 7.64 4.16 2.38; N 4.11 7.40 1.76; H 3.51 7.96 2.37; H 4.71 6.85 2.37; N 1.19 10.10 1.76; H 0.58 10.65 2.37; H 1.79 9.54 2.37"}}, {"copies": 6, "per_nm²": 5.2, "each_further_copy_eV": {"rev-vdW-DF2": -0.9, "r²SCAN+rVV10": -0.91, "optB88-vdW": -1.02, "RPBE": -0.48, "range": "0.54 eV, 65% of their mean size (0.12 eV without RPBE)", "signs": "agree"}, "mean_of_all_copies_eV": {"rev-vdW-DF2": -1.23, "r²SCAN+rVV10": -1.27, "optB88-vdW": -1.34, "RPBE": -0.83}, "in_rev-vdW-DF2": {"copies_by_their_bonds": {"N to 2 Sc": 6}, "bonds_to_the_slab_Å": {"N–Sc": "2.24 to 2.33"}, "to_the_nearest_other_copy_Å": "3.64", "mean_bader_charge_e": -0.7, "work_function_eV": 2.9, "largest_move_of_a_slab_atom_Å": 0.4, "the_last_copy's_wavenumbers_cm-1": "161 260 333 470 629 660 1469 3287 3372", "structure_Å": "N 9.95 2.01 1.80; H 9.32 2.54 2.43; H 10.55 1.45 2.42; N 4.12 7.42 1.80; H 3.54 8.00 2.43; H 4.72 6.86 2.42; N 4.55 2.03 1.84; H 5.15 1.47 2.46; H 3.94 2.58 2.45; N 7.03 4.70 1.80; H 6.42 5.25 2.42; H 7.60 4.12 2.43; N 1.20 10.11 1.80; H 0.59 10.66 2.42; H 1.82 9.58 2.43; N 6.60 10.09 1.84; H 7.20 9.53 2.45; H 6.00 10.64 2.46"}}, {"copies": 8, "per_nm²": 6.9, "each_further_copy_eV": {"rev-vdW-DF2": -0.86, "r²SCAN+rVV10": -0.88, "optB88-vdW": -0.99, "RPBE": -0.43, "range": "0.56 eV, 71% of their mean size (0.13 eV without RPBE)", "signs": "agree"}, "mean_of_all_copies_eV": {"rev-vdW-DF2": -1.13, "r²SCAN+rVV10": -1.17, "optB88-vdW": -1.25, "RPBE": -0.73}, "in_rev-vdW-DF2": {"copies_by_their_bonds": {"N to 2 Sc": 8}, "bonds_to_the_slab_Å": {"N–Sc": "2.31"}, "to_the_nearest_other_copy_Å": "3.66", "mean_bader_charge_e": -0.7, "work_function_eV": 2.95, "largest_move_of_a_slab_atom_Å": 0.43, "the_last_copy's_wavenumbers_cm-1": "165 252 324 455 635 644 1473 3285 3362", "structure_Å": "N 9.51 7.40 1.84; H 10.11 6.85 2.46; H 8.91 7.96 2.46; N 4.11 7.40 1.84; H 4.71 6.85 2.46; H 3.51 7.96 2.46; N 6.59 10.09 1.84; H 7.19 9.54 2.46; H 5.98 10.65 2.46; N 9.96 2.02 1.84; H 9.36 2.57 2.46; H 10.56 1.46 2.46; N 1.63 4.71 1.84; H 2.23 4.16 2.46; H 1.03 5.26 2.46; N 4.56 2.02 1.84; H 3.95 2.57 2.46; H 5.16 1.47 2.47; N 7.04 4.71 1.84; H 7.64 4.16 2.46; H 6.43 5.26 2.46; N 1.19 10.09 1.84; H 0.58 10.65 2.46; H 1.79 9.54 2.46"}}, {"copies": 10, "per_nm²": 8.6, "mean_of_all_copies_eV": {"rev-vdW-DF2": -0.99, "r²SCAN+rVV10": -1.04, "optB88-vdW": -1.11, "RPBE": -0.53}, "in_rev-vdW-DF2": {"copies_by_their_bonds": {"N to 2 Sc": 10}, "bonds_to_the_slab_Å": {"N–Sc": "2.19 to 2.29"}, "to_the_nearest_other_copy_Å": "2.92 to 3.23", "mean_bader_charge_e": -0.68, "work_function_eV": 2.85, "largest_move_of_a_slab_atom_Å": 0.84, "the_last_copy's_wavenumbers_cm-1": "198 298 323 440 586 658 1478 3294 3379", "structure_Å": "N 4.07 7.61 1.93; H 3.40 8.29 2.31; H 4.60 7.26 2.75; N 4.69 4.69 1.92; H 5.43 5.34 2.19; H 4.29 4.32 2.80; N 9.43 4.81 1.92; H 8.72 4.16 2.25; H 9.81 5.25 2.76; N 10.12 1.85 2.01; H 9.77 2.17 2.93; H 10.86 1.17 2.22; N 1.16 10.02 1.81; H 1.76 9.43 2.40; H 0.59 10.55 2.49; N 1.64 4.77 2.03; H 1.10 5.41 2.63; H 2.15 4.17 2.70; N 4.16 1.69 1.93; H 4.62 1.08 2.62; H 3.44 2.20 2.46; N 9.56 7.72 1.84; H 10.14 7.32 2.59; H 8.96 8.41 2.31; N 7.10 2.12 1.98; H 6.64 1.57 2.72; H 7.65 2.82 2.49; N 6.57 9.91 1.93; H 5.98 10.28 2.70; H 7.20 9.24 2.39"}}, {"copies": 12, "per_nm²": 10.3, "mean_of_all_copies_eV": {"rev-vdW-DF2": -0.86, "r²SCAN+rVV10": -0.93, "optB88-vdW": -0.99, "RPBE": -0.37}, "in_rev-vdW-DF2": {"copies_by_their_bonds": {"N to 2 Sc": 12}, "bonds_to_the_slab_Å": {"N–Sc": "2.20 to 2.33"}, "to_the_nearest_other_copy_Å": "2.94 to 3.05", "mean_bader_charge_e": -0.66, "work_function_eV": 2.74, "largest_move_of_a_slab_atom_Å": 1.06, "the_last_copy's_wavenumbers_cm-1": "263 269 360 428 607 659 1460 3309 3441", "structure_Å": "N 9.45 4.98 1.89; H 8.83 4.46 2.52; H 9.92 5.64 2.53; N 10.18 2.02 2.13; H 9.80 2.44 2.99; H 10.99 1.47 2.43; N 4.34 1.78 1.92; H 4.84 1.12 2.53; H 3.64 2.22 2.53; N 4.09 7.62 2.13; H 3.48 8.38 2.43; H 4.55 7.28 2.99; N 1.41 10.34 1.92; H 2.10 9.89 2.53; H 0.91 10.99 2.53; N 7.24 2.27 1.89; H 6.86 1.93 2.79; H 7.87 3.03 2.14; N 7.10 7.14 1.89; H 6.63 6.48 2.53; H 7.72 7.66 2.52; N 9.31 9.85 1.89; H 8.68 9.09 2.14; H 9.69 10.19 2.79; N 6.37 10.09 2.13; H 5.56 10.65 2.43; H 6.75 9.67 2.99; N 1.65 4.50 2.13; H 2.26 3.73 2.43; H 1.20 4.83 2.99; N 4.58 4.71 1.89; H 5.29 5.41 2.14; H 4.28 4.30 2.79; N 1.16 7.40 1.89; H 0.45 6.71 2.14; H 1.47 7.81 2.79"}}, {"copies": 13, "per_nm²": 11.2, "mean_of_all_copies_eV": {"rev-vdW-DF2": -0.74, "r²SCAN+rVV10": -0.81, "optB88-vdW": -0.86, "RPBE": -0.23}, "in_rev-vdW-DF2": {"copies_by_their_bonds": {"N to 2 Sc": 12, "N to 2 Sc and 1 Si": 1}, "bonds_to_the_slab_Å": {"N–Sc": "2.19 to 2.41", "N–Si": "1.95"}, "to_the_nearest_other_copy_Å": "2.75 to 3.08", "mean_bader_charge_e": -0.67, "work_function_eV": 2.65, "largest_move_of_a_slab_atom_Å": 1.27, "the_last_copy_is_bonded": "N to 2 Sc and 1 Si", "the_last_copy's_wavenumbers_cm-1": "307 360 369 568 699 799 1418 2950 3428", "structure_Å": "N 9.32 5.15 2.13; H 8.64 4.69 2.75; H 9.70 5.90 2.73; N 10.11 2.11 2.30; H 9.57 2.44 3.11; H 10.91 1.61 2.72; N 4.52 1.72 1.90; H 5.16 1.03 2.30; H 4.02 2.09 2.71; N 4.10 7.69 2.16; H 3.49 8.44 2.48; H 4.58 7.34 3.00; N 1.41 10.41 1.93; H 2.11 9.91 2.49; H 0.94 11.03 2.60; N 7.29 2.36 1.86; H 6.92 2.06 2.77; H 7.94 3.13 2.05; N 7.05 7.21 1.84; H 6.56 6.55 2.46; H 7.67 7.71 2.49; N 9.32 9.90 2.00; H 8.69 9.13 2.26; H 9.72 10.23 2.89; N 6.41 10.14 2.14; H 5.62 10.69 2.49; H 6.79 9.69 2.98; N 1.59 4.87 2.41; H 2.13 4.17 2.93; H 1.20 5.47 3.14; N 4.53 4.70 1.87; H 5.25 5.36 2.19; H 4.19 4.25 2.73; N 1.12 7.54 1.85; H 0.40 6.85 2.05; H 1.41 7.92 2.76; N 1.94 2.53 1.01; H 1.31 1.69 0.96; H 2.38 2.57 1.92"}}, {"copies": 14, "per_nm²": 12.0, "mean_of_all_copies_eV": {"rev-vdW-DF2": -0.69, "r²SCAN+rVV10": -0.77, "optB88-vdW": -0.81, "RPBE": -0.17}, "in_rev-vdW-DF2": {"copies_by_their_bonds": {"N to 2 Sc": 12, "N to 2 Sc and 1 Si": 2}, "bonds_to_the_slab_Å": {"N–Sc": "2.15 to 2.67", "N–Si": "1.89 to 1.90"}, "to_the_nearest_other_copy_Å": "2.54 to 3.09", "mean_bader_charge_e": -0.68, "work_function_eV": 2.55, "largest_move_of_a_slab_atom_Å": 1.39, "the_last_copy_is_bonded": "N to 2 Sc", "the_last_copy's_wavenumbers_cm-1": "207 334 405 440 592 624 1479 3304 3379", "structure_Å": "N 10.23 2.05 2.14; H 9.93 2.47 3.03; H 10.95 1.37 2.39; N 1.19 10.29 1.90; H 1.72 9.87 2.68; H 0.65 11.02 2.37; N 4.86 4.42 2.17; H 4.57 3.93 3.03; H 5.64 5.03 2.45; N 9.43 4.71 1.94; H 9.78 5.01 2.85; H 8.80 3.93 2.11; N 3.79 9.42 0.94; H 3.40 9.52 1.88; H 4.38 10.25 0.74; N 9.08 10.02 1.85; H 8.50 9.21 2.05; H 9.51 10.28 2.75; N 7.18 2.23 2.20; H 7.58 3.03 2.70; H 6.67 1.74 2.95; N 2.07 7.55 0.96; H 1.24 6.97 0.73; H 1.92 7.95 1.90; N 4.29 7.15 2.55; H 4.77 6.69 3.33; H 3.63 7.80 2.99; N -0.67 7.44 1.99; H -1.04 7.77 2.89; H -0.01 6.70 2.23; N 6.32 10.08 2.30; H 5.46 10.53 2.63; H 6.84 9.87 3.16; N 7.23 7.05 2.33; H 7.78 7.56 3.03; H 6.87 6.25 2.86; N 1.71 4.57 2.16; H 2.14 3.79 2.67; H 1.22 5.10 2.90; N 4.28 1.63 1.90; H 3.57 2.16 2.42; H 4.71 1.01 2.61"}}, {"copies": 15, "per_nm²": 12.9, "mean_of_all_copies_eV": {"rev-vdW-DF2": -0.62, "r²SCAN+rVV10": -0.69, "optB88-vdW": -0.74, "RPBE": -0.08}, "in_rev-vdW-DF2": {"copies_by_their_bonds": {"N to 2 Sc": 13, "N to 2 Sc and 1 Si": 2}, "bonds_to_the_slab_Å": {"N–Sc": "2.16 to 2.69", "N–Si": "1.87 to 1.88"}, "to_the_nearest_other_copy_Å": "2.52 to 2.94", "mean_bader_charge_e": -0.68, "work_function_eV": 2.53, "largest_move_of_a_slab_atom_Å": 1.4, "the_last_copy_is_bonded": "N to 2 Sc", "the_last_copy's_wavenumbers_cm-1": "305 330 339 549 552 603 1515 3359 3440", "structure_Å": "N 4.81 4.37 2.22; H 4.46 3.84 3.02; H 5.61 4.89 2.59; N 2.10 7.55 0.91; H 1.29 6.96 0.65; H 1.92 7.92 1.85; N 7.23 7.01 2.33; H 7.78 7.47 3.07; H 6.79 6.23 2.83; N 3.81 9.40 0.92; H 3.41 9.55 1.86; H 4.34 10.26 0.68; N 1.69 4.98 2.38; H 1.30 5.79 2.88; H 2.01 4.37 3.14; N 6.35 10.07 2.35; H 5.52 10.44 2.82; H 6.98 9.85 3.13; N 1.17 10.11 2.05; H 1.73 9.59 2.75; H 0.55 10.67 2.64; N -0.67 7.44 1.96; H -1.00 7.78 2.87; H 0.02 6.72 2.17; N 4.59 1.46 1.96; H 5.42 0.90 2.16; H 4.25 1.79 2.86; N 1.95 2.28 1.86; H 1.76 1.86 2.78; H 2.75 2.90 2.02; N 9.05 9.95 1.81; H 8.50 9.11 1.99; H 9.44 10.22 2.72; N 9.48 4.76 2.29; H 9.88 5.31 3.06; H 8.80 4.17 2.78; N 7.24 2.33 1.97; H 7.91 3.10 2.05; H 6.94 2.10 2.92; N 9.99 1.94 2.27; H 9.55 2.27 3.13; H 10.73 1.30 2.57; N 4.33 7.19 2.57; H 3.65 7.83 3.00; H 4.78 6.72 3.36"}}, {"copies": 16, "per_nm²": 13.8, "mean_of_all_copies_eV": {"rev-vdW-DF2": -0.53, "r²SCAN+rVV10": -0.6, "optB88-vdW": -0.64, "RPBE": 0.02}, "in_rev-vdW-DF2": {"copies_by_their_bonds": {"N to 2 Sc": 13, "N to 2 Sc and 1 Si": 3}, "bonds_to_the_slab_Å": {"N–Sc": "2.15 to 2.57", "N–Si": "1.85 to 1.86"}, "to_the_nearest_other_copy_Å": "2.53 to 2.89", "mean_bader_charge_e": -0.69, "work_function_eV": 2.37, "largest_move_of_a_slab_atom_Å": 1.73, "the_last_copy_is_bonded": "N to 2 Sc", "the_last_copy's_wavenumbers_cm-1": "221 325 360 429 595 711 1481 3344 3449", "structure_Å": "N 7.39 7.31 2.24; H 7.98 8.14 2.24; H 7.04 7.21 3.20; N 4.47 4.13 2.19; H 4.59 4.47 3.15; H 3.66 3.51 2.21; N 7.88 1.79 2.14; H 7.81 1.48 3.11; H 8.43 2.65 2.14; N 10.11 4.19 2.48; H 9.65 3.40 2.95; H 10.67 4.61 3.24; N 4.73 1.37 2.40; H 4.27 1.81 3.20; H 5.11 0.51 2.80; N 4.52 7.05 2.35; H 3.88 7.59 2.95; H 5.09 6.51 3.00; N 10.18 7.32 2.41; H 9.71 7.79 3.20; H 11.07 7.05 2.83; N 10.29 1.85 0.44; H 10.11 1.75 1.44; H 9.55 2.45 0.01; N 6.31 9.86 2.15; H 5.65 10.61 2.38; H 6.77 9.63 3.04; N 1.93 5.10 2.22; H 1.23 5.79 2.47; H 2.24 4.68 3.10; N 1.80 2.08 2.12; H 2.33 2.43 2.93; H 1.06 1.54 2.57; N 9.24 10.19 2.03; H 9.77 10.93 2.51; H 8.86 9.66 2.82; N 2.09 7.56 0.92; H 1.33 6.88 0.71; H 2.10 7.77 1.92; N 3.80 9.42 0.93; H 3.60 9.37 1.93; H 4.41 10.24 0.74; N 1.31 9.98 2.27; H 0.78 10.47 2.99; H 1.95 9.39 2.82; N 7.21 4.49 2.67; H 6.50 5.16 2.99; H 7.59 4.08 3.53"}}], "denser_layers": "With 17 copies PET-MAD's relaxations left no such layer: two copies came within bonding distance (28 starts); one of the slab's atoms left its site (4 starts). DFT didn't try that count. So the last row is where the search ended, and a real layer may saturate before or after it.", "unevenness": "In rev-vdW-DF2 these counts lie above patches of a thinner and a denser layer: 13 (0.37 eV a cell). Either the copies gather into islands, or the denser layer rebuilds the face, or the cell or the search missed a lower arrangement.", "whether_the_methods_agree_on_further_copies": {"margin_eV": 0.05, "on_each_member's_sign": {"agree": 4, "disagree": 0}, "on_each_pair's_order": {"agree": 4, "disagree": 0, "too_close_to_tell": 2}}, "doubts": ["Some of these results are doubtful; see the notes after them."], "notes_on_the_results": {"doubts": ["With 10, 12, 13, 14, 15, 16 in the cell, atoms of the slab move by up to 1.7 Å, which the listed structures don't show. So those energies include a lifting of atoms or a rebuilding of the face, which wasn't searched for itself. They can lie several eV a cell above the lowest, so no further copy's energy is listed between such a row and the next."]}, "run_times": ["a search for a fragment's layers with the learned potential PET-MAD (124 atoms): 3,608 s on 16 vCPUs (AMD EPYC).", "anneals by molecular dynamics, and relaxations with a learned potential, and not DFT, 10 runs (67 to 112 atoms): 93 to 148 s each on one shared H100.", "relaxations with a learned potential, and not DFT, 10 runs (67 to 112 atoms): 1 to 3 s each on one shared H100.", "rev-vdW-DF2 relaxation of a slab in our DFT code, 40 runs (64 to 112 atoms): 38 to 279 s each on 16 vCPUs (AMD EPYC, Intel Xeon).", "rev-vdW-DF2 single point on a slab in our DFT code, with a search for lower electronic states, 12 runs (64 to 112 atoms): 26 to 854 s each on 16 vCPUs (AMD EPYC, Intel Xeon).", "r²SCAN+rVV10 single point on a slab in our DFT code, with a search for lower electronic states, 11 runs (64 to 112 atoms): 91 to 409 s each on 16 vCPUs (AMD EPYC, Intel Xeon).", "optB88-vdW single point on a slab in our DFT code, with a search for lower electronic states, 11 runs (64 to 112 atoms): 34 to 132 s each on 16 vCPUs (AMD EPYC, Intel Xeon).", "RPBE single point on a slab in our DFT code, with a search for lower electronic states, 11 runs (64 to 112 atoms): 28 to 205 s each on 16 vCPUs (AMD EPYC, Intel Xeon).", "rev-vdW-DF2 force constants of an adsorbate by finite differences in our DFT code, 10 runs (67 to 112 atoms): 254 to 558 s each on 16 vCPUs (AMD EPYC, Intel Xeon)."]}